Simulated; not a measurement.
{"formula": "CH8GaN", "space_group": "C2/c", "property": "relaxed structure and formation energy", "method": {"name": "r²SCAN+rVV10", "program": "dft", "known_error": "On molecular and organic crystals with hydrogen in our tests, none with a Hubbard U, it put 14 formation energies 0.1 eV per atom below their measured enthalpies, and made volumes 5% too small, on average. Its competing phases and elements may have used any of our builds. Put on one zero, their energies agreed within 0.13 meV per atom in nine of ten, but about one magnetic run in fifty ended in another state."}, "notes": ["The hull is built from a list of measured and predicted phases of these elements, in the same method. Most of those were relaxed by a learned potential and then loosely by DFT, which in a few left the potential's cell as it was.", "The formation energy leaves out zero-point energy, which matters with so much hydrogen, and in our tests those of compounds rich in N–H bonds lay 0.06 to 0.19 eV per atom below their measured enthalpies.", "The cohesive energy is relative to free atoms, and not to free molecules.", "An organic compound can lie far above the hull and still keep, since its bonds change only over high barriers.", "The groups are judged by their atoms' distances, and leave out bonds to metals.", "A label such as H1 counts that element's sites, in the structure's order.", "Our list of phases has no other structure of this formula, so none was compared.", "In a crystal of molecules, the gap in r²SCAN+rVV10 was typically 35 to 45% narrower than by G₀W₀ in our tests."], "values": {"formation_energy_eV_per_atom": -0.14, "energy_above_hull_meV_per_atom": 110, "cohesive_energy_eV_per_atom": 3.25, "band_gap_eV": 5.58, "gap_is_direct": true, "least_direct_gap_eV": 5.58, "density_g_per_cm3": 1.67, "volume_Å3_per_atom": 9.36, "magnetic_order": "none", "covalent_groups_of_non_metals_per_formula_unit": {"CH5N": 1}, "dimensions_of_bonding": 0, "is_polar": false, "nearest_neighbours_Å": {"N–H": 1.02, "H–C": 1.09, "H–Ga": 1.56}, "neighbours": {"N": "2 H at 1.02 Å (106° apart), 1 C at 1.48 Å and 1 Ga at 2.04 Å (C–N–Ga 115°)", "H1 and H6": "1 N at 1.02 Å", "H2, H4 and H8": "1 Ga at 1.56 to 1.57 Å", "H3, H5 and H7": "1 C at 1.09 Å", "Ga": "3 H (1 at 1.56 and 2 at 1.57 Å) and 1 N at 2.04 Å [GaH₃N tetrahedron, angles 102 to 116°]", "C": "3 H at 1.09 Å and 1 N at 1.48 Å"}, "lowest_mixture_of_other_formulas": [{"formula": "CH4", "space_group": "I-43m", "share_of_atoms": 0.455, "formation_energy_eV_per_atom": -0.258, "structure_is_from": "the Materials Project"}, {"formula": "NH3", "space_group": "P2_13", "share_of_atoms": 0.364, "formation_energy_eV_per_atom": -0.365, "structure_is_from": "the Materials Project"}, {"formula": "H2", "space_group": "I4/mmm", "share_of_atoms": 0.091, "formation_energy_eV_per_atom": -0.004, "structure_is_from": "the Materials Project"}, {"formula": "Ga", "share_of_atoms": 0.091}], "energy_above_that_mixture_meV_per_atom": 110}, "measured": ["Measured at 150 K: a = 18.631 Å, b = 4.948 Å, c = 12.351 Å and β = 128.92° (Marchant et al., Dalton Transactions, 2005; COD 7000099). The relaxed volume is 7.0% smaller. In the measured cell, the relaxed fractional coordinates put every atom but H within 0.09 Å of its measured place, and every H within 0.21 Å. A measured place of H is often rough, above all where it was found with X-rays, which hardly see H and put it too near the atom that it is bonded to.", "Measured: volume 10.07 Å³/atom (150 K, diffraction)."], "structure": {"cell": {"a": 18.355, "b": 4.831, "c": 12.082, "beta": 129.73}, "sites": [["N", "8f", 0.1115, 0.1419, 0.1913], ["H", "8f", 0.0471, 0.0478, 0.1376], ["H", "8f", 0.052, 0.1779, 0.9072], ["H", "8f", 0.0777, 0.4832, 0.2588], ["H", "8f", 0.0881, 0.3538, 0.5489], ["H", "8f", 0.126, 0.1962, 0.3793], ["H", "8f", 0.1603, -0.0147, 0.2369], ["H", "8f", 0.2002, 0.4093, 0.3677], ["H", "8f", 0.2274, 0.3096, 0.1253], ["Ga", "8f", 0.1198, 0.3442, 0.0517], ["C", "8f", 0.13, 0.3174, 0.3071]], "relaxed_in": "r²SCAN+rVV10", "before_relaxation": {"source": "a measured one from the Crystallography Open Database", "space_group": "C2/c", "cell": {"a": 18.631, "b": 4.948, "c": 12.351, "beta": 128.92}, "sites": [["N", "8f", 0.1102, 0.1458, 0.1865], ["H", "8f", 0.0512, 0.0849, 0.1364], ["H", "8f", 0.0563, 0.19, 0.9194], ["H", "8f", 0.0883, 0.4624, 0.2654], ["H", "8f", 0.0898, 0.377, 0.5502], ["H", "8f", 0.1229, 0.1967, 0.3599], ["H", "8f", 0.1496, 0.0027, 0.2231], ["H", "8f", 0.1943, 0.3739, 0.3589], ["H", "8f", 0.2214, 0.315, 0.1158], ["Ga", "8f", 0.1223, 0.3424, 0.0533], ["C", "8f", 0.1306, 0.3082, 0.3023]]}}, "notes_on_the_results": {"notes": ["DFT reaches this structure both by itself and after a learned potential has taken the relaxation's first steps. No distortion of lower symmetry was looked for, except any that an order of spins or orbitals brings, so the crystal may be unstable against one.", "Its volume ends 7% smaller than in the measured structure from which it began. The calculation leaves out thermal and zero-point expansion.", "The strongest bonds, judged by their lengths, form separate GaCNH₈ groups, and the shortest contact between those is H–H at 1.83 Å. Between atoms other than H it is Ga–C at 3.49 Å.", "The formation energy is relative to N₂ molecules, H₂ molecules, α-Ga and graphite.", "The relaxed crystal is itself among the listed phases, and the Materials Project or the COD lists a sample in its space group.", "No moments survive from a start with parallel spins.", "The band gap is direct, at Γ."]}, "run_times": {"relaxation_and_ground_state": ["The learned potential PET-MAD, first guess at the structure, which DFT may not use (44 atoms): 30 s on 4 vCPUs (AMD EPYC).", "r²SCAN+rVV10 single point, 2 runs (44 atoms, 24 k-points, spin-polarised): 9 to 10 s each on 16 vCPUs (AMD EPYC).", "r²SCAN+rVV10 relaxation, 4 runs (44 atoms): from 13 s (96 k-points, 2 steps) to 15 s (24 k-points, 8 steps) on 16 vCPUs (AMD EPYC), summing to 57 s.", "r²SCAN+rVV10 single point with band energies, 2 runs (44 atoms, 24 k-points): 4 s (bands at 5 k-points) and 12 s (bands at 74 k-points) on 16 vCPUs (AMD EPYC).", "Together these used 27 vCPU-minutes."]}}